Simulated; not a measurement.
{"formula": "DyPtGe2", "space_group": "Immm", "property": "optical response and colour of a metal", "method": {"name": "r²SCAN", "program": "our DFT code", "known_error": "In our tests on 21 metals, its reflectance near 633 nm missed the measured one by 4 percentage points in the median, but by 19 to 28 in copper, TiN and AuAl₂, and in an earlier test by 38 in VN."}, "notes": ["The spectrum is that of independent particles, without local fields or spin–orbit coupling. The free electrons' damping isn't calculated, but taken as 0.1 eV. The transitions between bands are smeared by 0.1 eV, and their lifetimes, which would smooth peaks and dips, are left out.", "A reflectance is a flat surface's at normal incidence, and the colour is that of its mirror reflection in daylight. They and ε are means over polarisations. The film is free-standing and has that mean ε, and the sunlight is AM1.5G. The sphere is far smaller than the wavelength, and a value for a range is a mean over photon energy.", "The 4f electrons of Dy are held in the core, so every transition from or to them is missing.", "The lowest plasmon is taken as the first energy at which ε₁ rises through zero with an ε₂ under 2, or under 5 if that zero is sharp. The strongest peak of energy loss can lie far higher. Over 8 eV ε₁ often grazes zero, so the plasmon can be many eV wide, and another zero could have counted. Its energy hasn't been tested against measurement.", "The remaining notes are on the crystal's structure and ground state.", "Dy is calculated as trivalent, with its 4f electrons held in the core, so their moment and levels are left out. Its PAW file is pslibrary's, regenerated with an added f projector that was set by agreement with VASP.", "The ground state's values with spin–orbit coupling are our DFT code's without it, plus the changes that VASP finds in r²SCAN, since our DFT code can't add it with our PAW files that hold 4f electrons in the core."], "structure": {"cell": {"a": 4.311, "b": 8.686, "c": 16.407}, "sites": [["Dy", "4g", 0, 0.2375, 0], ["Dy", "4i", 0, 0, 0.2008], ["Pt", "8l", 0, 0.2476, 0.352], ["Ge", "4i", 0, 0, 0.4275], ["Ge", "4j", 0.5, 0, 0.0738], ["Ge", "8l", 0, 0.3496, 0.2015]], "relaxed_in": "r²SCAN", "starting_structure": "a measured one from the Crystallography Open Database"}, "values": {"unscreened_plasma_energy_of_free_electrons_eV": 3.49, "least_unscreened_plasma_energy_over_polarisations_eV": 2.47, "polarisation_of_plasmon_and_onset": "along a", "lowest_plasmon_eV": 16.74, "interband_onset_eV": null, "reflectance_percent": {"450 nm": 47, "550 nm": 47, "633 nm": 50, "650 nm": 50}, "permittivity_at_633_nm": {"ε1": 6.1, "ε2": 20}, "interband_ε2": {"0.5 eV": 33, "0.75 eV": 28, "1 eV": 20, "1.25 eV": 16, "1.5 eV": 19, "2 eV": 19, "3 eV": 15, "5 eV": 10}, "colour_CIELAB": {"L*": 75, "a*": 0, "b*": 1, "C*": 1}, "sunlight_absorbed_by_an_opaque_piece_percent": 49, "daylight_through_a_10_nm_film_percent": 25, "width_of_hyperbolic_range_eV": 0.0, "absorption_of_a_small_sphere_in_water_um2_per_um3": {"400 to 700 nm": 12, "700 to 1350 nm": 6.0}, "mean_interband_ε2_from_800_to_2500_nm": 22}, "ground_state": {"method": "r²SCAN", "program": "our DFT code", "energy_above_hull_meV_per_atom": 0, "magnetic_order_without_4f_moments": "none"}, "notes_on_the_results": {"notes": ["The free electrons' plasma energy is 3.49 eV (4.2 along a, 2.5 along b and 3.5 along c). The plasmon is given for light polarised along a, where the crystal conducts best. That polarisation's ε₁ first rises through zero at 1.24 eV, but with an ε₂ of 11 that is too damped to count as a plasmon. The lowest zero that is sharp, or has little loss, is the plasmon at 16.74 eV.", "Up to 8 eV, the mean ε₂ of the transitions between bands has a local peak of 20 at 1.8 eV. For light polarised along a, the ε₂ of the transitions between bands is already over 1 at 0.3 eV, the lowest energy that is looked at, so no onset is given. A clear window, in which it stays under 1 just above the plasmon, is looked for only where the plasmon lies under 5 eV.", "At 633 nm, by axis, ε is 8.8 + 15i along a, 7.0 + 24i along b and 2.5 + 22i along c. Depending on the polarisation, it reflects 43% along a, 53% along b and 54% along c, a contrast of 11 points.", "Between 0.5 and 5 eV, a small sphere of it in water absorbs with its most prominent peak at 1.24 eV, where its cross-section for each volume is 6.9 μm² per μm³ and ε is −0.13 + 11i for the polarisation that absorbs most. By 5 eV that cross-section has risen further, to 49. The sphere's plasmon needs ε₁ near −3.5 and a small ε₂.", "From 2.57 eV to 3.45 eV, ε₁ is negative for one polarisation and positive for another, and that is the widest of several such stretches. But to count as hyperbolic it has to be larger in size than ε₂ in both, and no such range is 0.05 eV wide. Within that stretch it comes nearest at 3.16 eV, where ε is 5.8 + 16i along a, 4.6 + 15i along b and −0.96 + 14i along c."]}, "run_times": {"this_property": ["Our DFT code, r²SCAN single point with independent-particle optics (16 atoms, 225 k-points, 245 bands, k·p interpolation between the k-points): 70 s on 16 vCPUs (AMD EPYC)."]}}